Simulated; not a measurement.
{"formula": "C26H26Cu2N8O8", "space_group": "P-1", "property": "magnetic ground state among collinear orders", "method": {"name": "r²SCAN+rVV10", "program": "dft", "known_error": "On insulators without a U in our tests, it told rightly whether a magnet has a net moment or is an antiferromagnet in 124 of 135, missed measured ordered moments by 0.4 μB on average, and gave an order to 9 of 22 that really have none. Its competing phases and elements may have used any of our builds. Put on one zero, their energies agreed within 0.13 meV per atom in nine of ten, but about one magnetic run in fifty ended in another state."}, "notes": ["The moments are spins alone, and a site's is that within a sphere whose radius is about 0.4 of its atom's shortest bond.", "A label such as Cu1 counts that element's sites, in the structure's order.", "r²SCAN binds monovalent Cu in oxides too weakly against divalent Cu and the metal, by about 0.1 eV for each Cu atom in our test against measurement. So it makes Cu₂O unstable against CuO and Cu, though the real one is stable.", "Without a U, the gap in r²SCAN+rVV10 of a compound with moments on an open d shell can be several times too narrow."], "caution": "Some of these results are doubtful; see the notes after them.", "structure": {"cell": {"a": 8.608, "b": 8.541, "c": 10.17, "alpha": 70.05, "beta": 84.61, "gamma": 79.06}, "sites": [["Cu", "1a", 0, 0, 0], ["Cu", "1f", 0.5, 0, 0.5], ["C", "2i", 0.0123, 0.2557, 0.2209], ["C", "2i", 0.0316, 0.3836, 0.6345], ["C", "2i", 0.0513, 0.2603, 0.7808], ["C", "2i", 0.1003, 0.4891, 0.3883], ["C", "2i", 0.1332, 0.3728, 0.521], ["C", "2i", 0.2009, 0.878, 0.6218], ["C", "2i", 0.2677, 0.6101, 0.745], ["C", "2i", 0.2785, 0.2407, 0.5412], ["C", "2i", 0.301, 0.8364, 0.1541], ["C", "2i", 0.3309, 0.8887, 0.9297], ["C", "2i", 0.3843, 0.2339, 0.0893], ["C", "2i", 0.3974, 0.6693, 0.6709], ["C", "2i", 0.4558, 0.7787, 0.1281], ["O", "2i", 0.0414, 0.1073, 0.7962], ["O", "2i", 0.0621, 0.3129, 0.8787], ["O", "2i", 0.3172, 0.1817, 0.4397], ["O", "2i", 0.3524, 0.1928, 0.6505], ["N", "2i", 0.145, 0.7439, 0.7127], ["N", "2i", 0.2241, 0.905, 0.0292], ["N", "2i", 0.3547, 0.8378, 0.5945], ["N", "2i", 0.4722, 0.8121, 0.9859], ["H", "2i", 0.0275, 0.3866, 0.1696], ["H", "2i", 0.0217, 0.1937, 0.1423], ["H", "2i", 0.1019, 0.1916, 0.2992], ["H", "2i", 0.1292, 1.0008, 0.5826], ["H", "2i", 0.1806, 0.4812, 0.3012], ["H", "2i", 0.2411, 0.8364, 0.2519], ["H", "2i", 0.247, 0.4876, 0.8133], ["H", "2i", 0.2827, 0.2208, 0.04], ["H", "2i", 0.3116, 0.9366, 0.8189], ["H", "2i", 0.3736, 0.3646, 0.0866], ["H", "2i", 0.3893, 0.1509, 0.1977], ["H", "2i", 0.4454, 0.2721, 0.8035], ["H", "2i", 0.5164, 0.6035, 0.667]], "relaxed_in": "r²SCAN+rVV10", "starting_structure": "a measured one from the Crystallography Open Database"}, "values": {"magnetic_order": "ferromagnetic", "kind_of_order_is_decided_in_this_method": false, "net_moment_μB_per_formula_unit": 1.0, "magnetisation_T": 0.034, "site_moments_μB": {"Cu1": 0.65, "Cu2": 0.66, "O1": 0.07, "O3": 0.07, "N2": 0.05, "N3": 0.05}, "list_of_orders": [{"order": "spins opposed in none of the Cu1–Cu2 pairs at 6.35 Å, none at 6.96 Å and all of the Cu1–Cu1 pairs at 8.54 Å", "energy_meV_per_magnetic_atom": -0.1}, {"order": "spins opposed in none of the Cu1–Cu2 pairs at 6.35 Å, all at 6.96 Å and none of the Cu1–Cu1 pairs at 8.54 Å", "energy_meV_per_magnetic_atom": -0.1}, {"order": "spins opposed in half of the Cu1–Cu2 pairs at 6.35 Å, half at 6.96 Å and all of the Cu1–Cu1 pairs at 8.54 Å", "energy_meV_per_magnetic_atom": -0.1}, {"order": "spins opposed in all of the Cu1–Cu2 pairs at 6.35 Å, none at 6.96 Å and none of the Cu1–Cu1 pairs at 8.54 Å", "energy_meV_per_magnetic_atom": 0.0}, {"order": "parallel spins", "energy_meV_per_magnetic_atom": 0}]}, "ground_state": {"method": "r²SCAN+rVV10", "program": "dft", "energy_above_hull_meV_per_atom": 218}, "notes_on_the_results": {"notes": ["The formula unit of a net moment is C13H13CuN4O4.", "By their coarse meshes of k-points, the list's energies can be several meV off.", "The lowest orders that were compared lie within 1 meV per magnetic atom of each other, so in this method the crystal would order only below about 10 K, if at all, unless other pairs of spins couple more strongly.", "Its volume ends 6% smaller than in the measured structure from which it began. The calculation leaves out thermal and zero-point expansion.", "The magnetic order is undecided, since the lowest states are too close to rank with confidence. One of them has opposed spins and no net moment, and the values are for another.", "No state is clearly lower than this one, of those found from 11 collinear starts. The list's distances and energies, per Cu, are from rougher runs with fewer k-points, on the structure relaxed from parallel spins. With the full k-points, and relaxed only where that promised a gain, the best other state lies 0.1 meV per Cu lower. That is so slight that parallel spins are shown by convention. The gap depends on the order: in r²SCAN+rVV10 and on the same k-points, another state, with opposed spins and no net moment, has a gap that is 0.06 eV wider. The list leaves out further states, from 0.0 up."]}}